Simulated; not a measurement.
{"formula": "MgPd5Au6", "space_group": "Immm", "property": "plasma frequency and Fermi velocity", "method": {"name": "r²SCAN", "program": "The DFT code and BoltzTraP2 26.3.1", "known_error": "In our tests on 28 metals, its plasma frequencies missed the measured ones by 13% in the median and were mostly too high, most of all in the magnets Fe and FeSn, at 1.7 and 2.6 times the measured."}, "notes": ["BoltzTraP2 interpolated the bands from 3449 irreducible k-points. The sums over the Fermi surface are at 300 K, without spin–orbit coupling. The plasma frequency is Drude's, unscreened. All electrons are taken to have one mean free path λ, which isn't calculated. Correlations that make electrons heavier are left out."], "values": {"plasma_frequency_eV": 5.39, "rms_fermi_velocity_1e5_m_per_s": 7.68, "resistivity_times_mean_free_path_1e-16_ohm_m2": 13.9, "lowest_plasma_frequency_eV": 4.95, "highest_plasma_frequency_eV": 5.75, "resistivity_times_mean_free_path_along_best_axis_1e-16_ohm_m2": 12.6, "resistivity_times_mean_free_path_along_worst_axis_1e-16_ohm_m2": 16.3}, "structure": {"cell": {"a": 4.08, "b": 7.859, "c": 12.174}, "sites": [["Mg", "2a", 0, 0, 0], ["Pd", "2d", 0.5, 0, 0.5], ["Pd", "4i", 0, 0, 0.331], ["Pd", "4j", 0.5, 0, 0.1608], ["Au", "4h", 0, 0.2455, 0.5], ["Au", "8l", 0, 0.252, 0.167]], "relaxed_in": "r²SCAN", "starting_structure": "a calculated one from the Alexandria database"}, "ground_state": {"method": "r²SCAN", "program": "dft", "energy_above_hull_meV_per_atom": 2, "magnetic_order": "none"}, "notes_on_the_results": {"notes": ["The plasma frequency is 5.75 eV along a, 5.43 along c and 4.95 along b, with a root mean square of 5.39. On their own k-mesh, these sums have 0.31 states per eV and atom at the Fermi level.", "The resistivity times λ is 12.6 × 10⁻¹⁶ Ω m² along a, 13.4 along c and 16.3 along b, with a harmonic mean of 13.9."]}, "run_times": {"this_property": ["r²SCAN single point with band energies, 13 runs (12 atoms, 288 k-points): from 11 s (bands at 76 k-points) to 1.8 min (bands at 636 k-points) on 16 vCPUs, summing to 11 min.", "BoltzTraP2, band interpolation and Boltzmann transport, 4 runs (12 atoms, 7 bands): from 15 s (76 irreducible k-points) to 28 s (1,272 irreducible k-points) on 4 vCPUs (AMD EPYC), summing to 79 s.", "BoltzTraP2, band interpolation and Boltzmann transport (12 atoms, 7 bands, 3,449 irreducible k-points): 44 s on 32 vCPUs (AMD EPYC).", "Together these used 3.4 vCPU-hours."]}}